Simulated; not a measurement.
{"formula": "Cu2GeS3", "space_group": "Imm2", "property": "optical response and colour of a metal", "method": {"name": "r²SCAN", "program": "dft", "known_error": "In our tests on 21 metals, its reflectance near 633 nm missed the measured one by 4 percentage points in the median, but by 19 to 28 in copper, TiN and AuAl₂, and in an earlier test by 38 in VN."}, "notes": ["The spectrum is that of independent particles, without local fields or spin–orbit coupling. The free electrons' damping isn't calculated, but taken as 0.1 eV. The transitions between bands are smeared by 0.1 eV, and their lifetimes, which would smooth peaks and dips, are left out.", "A reflectance is a flat surface's at normal incidence, and the colour is that of its mirror reflection in daylight. They and ε are means over polarisations. The film is free-standing and has that mean ε, and the sunlight is AM1.5G. The sphere is far smaller than the wavelength, and a value for a range is a mean over photon energy. The dip is the lowest clear local minimum from 390 to 750 nm, and its place is only rough.", "r²SCAN puts the filled d bands of Cu too high, so any transitions from them begin too low, in a true metal by some tenths of an eV.", "The remaining notes are on the crystal's structure and ground state.", "r²SCAN puts Cu's and Ag's filled d levels too high, so such a compound's gap is typically 0.6 to 1.1 eV too narrow, and can close."], "caution": "Some of these results are doubtful; see the notes after them.", "structure": {"cell": {"a": 3.748, "b": 11.104, "c": 5.277}, "sites": [["Cu", "4d", 0, 0.3334, 0], ["Ge", "2a", 0, 0, 0.0305], ["S", "2b", 0, 0.5, 0.2591], ["S", "4d", 0, 0.1678, 0.2563]], "relaxed_in": "r²SCAN", "starting_structure": "a calculated one from the Materials Project"}, "values": {"unscreened_plasma_energy_of_free_electrons_eV": null, "polarisation_of_plasmon_and_onset": "none, as they are those of the mean ε", "lowest_plasmon_eV": null, "interband_onset_eV": null, "reflectance_percent": {"450 nm": 28, "550 nm": 27, "633 nm": 29, "650 nm": 29}, "permittivity_at_633_nm": {"ε1": 8.7, "ε2": 5.1}, "dip_in_reflectance": {"wavelength_nm": 520, "reflectance_percent": 26}, "interband_ε2": {"0.5 eV": 3.0, "0.75 eV": 4.7, "1 eV": 5.9, "1.25 eV": 5.7, "1.5 eV": 4.6, "2 eV": 5.2, "3 eV": 5.0, "5 eV": 6.5}, "colour_CIELAB": {"L*": 59, "a*": 3, "b*": -1, "C*": 3}, "sunlight_absorbed_by_an_opaque_piece_percent": 71, "daylight_through_a_10_nm_film_percent": 58, "width_of_hyperbolic_range_eV": 0.0, "absorption_of_a_small_sphere_in_water_um2_per_um3": {"400 to 700 nm": 7.7, "700 to 1350 nm": 3.9}, "mean_interband_ε2_from_800_to_2500_nm": 5.1}, "ground_state": {"method": "r²SCAN", "program": "dft", "energy_above_hull_meV_per_atom": 11, "magnetic_order": "none"}, "notes_on_the_results": {"notes": ["In this method it is a semimetal, whose few free carriers depend on how the Fermi level is smeared. Their plasma energy comes out about 0.4 eV (0.5 along a, 0.2 along b and 0.3 along c), which is too rough to count as a value, and the plasmon gets none either.", "Up to 8 eV, the mean ε₂ of the transitions between bands has 6 peaks, of which the lowest in energy and the most prominent are 5.9 at 1.1 eV, 8.6 at 3.8 eV, 8.0 at 4.5 eV and 7.9 at 5.8 eV. It is already over 1 at 0.3 eV, the lowest energy that is looked at, so no onset is given.", "At 633 nm, depending on the polarisation, it reflects 28% along a, 30% along b and 28% along c, a contrast of 2 points.", "The absorption of a small sphere of it in water has no strong, clear peak between 0.5 and 5 eV, but rises to 36 μm² per μm³ by 5 eV. The sphere's plasmon needs ε₁ near −3.5 and a small ε₂.", "From 7.73 eV to 8 eV, the highest that is looked at, ε₁ is negative for one polarisation and positive for another. But to count as hyperbolic it has to be larger in size than ε₂ in both, and no such range is 0.05 eV wide. Within that stretch it comes nearest at 7.89 eV, where ε is −0.37 + 7.2i along a, 0.38 + 7.2i along b and −0.19 + 7.2i along c."]}, "run_times": {"this_property": ["r²SCAN single point with independent-particle optics (6 atoms, 540 k-points, 33 empty bands): 15 min on 4 vCPUs (AMD EPYC)."]}}